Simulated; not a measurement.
{"formula": "KTlGeSe3", "space_group": "C2/m", "property": "refractive index and optical absorption", "method": {"name": "r²SCAN+rVV10 by independent particles, moved to HSE06's gap, without excitons, local fields, phonons or spin–orbit coupling", "program": "dft", "known_error": "In our tests on 54 crystals with direct gaps over 1.2 eV, it missed the refractive index measured below the gap by 3% on average, while Abbe numbers were about a quarter too high, and absorption near the edge was often only half the measured."}, "notes": ["If p, d or f levels of Tl form a band edge, spin–orbit coupling mixes them, which can brighten a weak or forbidden transition, though not one that parity forbids.", "The onsets share the error of HSE06's gap. In our tests on 150 semiconductors to which it gave 1 to 4 eV, HSE06 missed the measured gap by 0.3 eV on average, and was up to about 1 eV too narrow in ionic ones.", "Coordinates of k are in the reciprocal axes of the conventional cell.", "The remaining notes are on the crystal's structure and ground state.", "The gap in r²SCAN+rVV10 is typically 20 to 30% too narrow, by our tests."], "values": {"refractive_index_at_long_wavelengths": 2.54, "electronic_permittivity": 6.47, "refractive_index_at_589_nm": 2.91, "refractive_index_at_589_nm_by_polarisation": {"along b": 2.8, "at 26° from a": 2.88, "at 59° from c": 3.05}, "birefringence_at_long_wavelengths": 0.194, "birefringence_at_589_nm": 0.251, "abbe_number": null, "onset_of_direct_absorption_at_1_per_μm_eV": 2.27, "onset_above_band_gap_eV": 0.39, "onset_of_direct_absorption_at_10_per_μm_eV": 2.53, "direct_absorption_at_589_nm_per_μm": 0, "efficiency_of_an_ideal_solar_cell_0.5_μm_thick_by_direct_absorption_percent": 14.0}, "structure": {"cell": {"a": 13.026, "b": 6.879, "c": 9.57, "beta": 122.76}, "sites": [["K", "4i", 0.2008, 0, 0.8309], ["Tl", "4i", 0.3956, 0, 0.6072], ["Ge", "4i", 0.117, 0, 0.1906], ["Se", "4g", 0, 0.2596, 0], ["Se", "4i", 0.1038, 0, 0.4214], ["Se", "4i", 0.3125, 0, 0.2403]], "relaxed_in": "r²SCAN+rVV10", "starting_structure": "a calculated one from the Open Quantum Materials Database"}, "ground_state": {"method": "r²SCAN+rVV10", "program": "dft", "energy_above_hull_meV_per_atom": 0, "magnetic_order": "none"}, "notes_on_the_results": {"notes": ["Every transition is moved up by 0.43 eV, which makes the least direct gap 2.17 eV, as in HSE06. The band gap in HSE06 is 1.89 eV, and without phonons nothing is absorbed between the two.", "The transition across r²SCAN+rVV10's least direct gap, at the zone-boundary point k = (0, 0, 0.5), is forbidden or nearly so: its Kane energy 2|p|²/m is under 0.01 eV. The first transition at that point whose mean Kane energy is 1 eV or more lies 1.40 eV higher.", "The polarisations' onsets lie close together: their spread, from where one reaches 1 per μm to where all do, is 0.06 eV.", "Up to 9 eV, the mean ε₂, smoothed by 0.1 eV, has peaks of 5.2 at 3.2 eV, 8.7 at 5.1 eV and 9.1 at 6.4 eV.", "The mean index rises by 0.4492 from 656 to 486 nm, for an Abbe number of 4.3, which doesn't count, since the crystal absorbs at or near those wavelengths.", "Sunlight (AM1.5G) offers 17.3 mA/cm² above the band gap of 1.89 eV, of which a film 500 nm thick on a mirror, with no reflection at its front, absorbs 9.7 by direct transitions. With only the radiative loss of a perfect absorber with that gap, a film's efficiency would be 14.0%.", "The remaining notes are on the crystal's structure and ground state.", "The crystal's relaxation began in space group P-1 with 12 atoms in the primitive cell, and ended within 0.03 Å of the higher symmetry of space group C2/m."]}, "run_times": {"this_property": ["HSE06 single point with band energies (12 atoms, 48 k-points, bands at 8 k-points): 43 s on 32 vCPUs (Intel Xeon).", "r²SCAN+rVV10 single point with independent-particle optics (12 atoms, 48 k-points, 148 bands, k·p interpolation between the k-points): 29 s on 16 vCPUs (Intel Xeon).", "r²SCAN+rVV10 single point with independent-particle optics (12 atoms, 48 k-points, 1 k-point for the optics, 23 empty bands): 24 s on 16 vCPUs (Intel Xeon).", "Together these used 37 vCPU-minutes."]}}